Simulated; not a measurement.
{"formula": "MgFeSiO4", "space_group": "Pnma", "property": "phonon spectrum", "method": {"name": "harmonic phonons by finite displacements in r²SCAN+U", "program": "The DFT code for the forces and phonopy 4.13 for the interpolation, with our own scripts for the force constants and sums", "known_error": "In our tests of r²SCAN on magnetic insulators, mostly with a U, the highest optical frequency at Γ, without any longitudinal shift, was typically 1% from the measured one and at worst 35% (17 crystals), and the entropy, which lacks the spins' part, up to 22% too low (4)."}, "notes": ["The force constants are from frozen waves at 8 distinct wavevectors, on a superlattice that is at least 9 Å across.", "The LO–TO splitting is from Born charges and ε∞ found by perturbation theory with PBEsol+U, on the crystal as relaxed in PBEsol+U, with a U of 3.5 eV on Fe, so the longitudinal modes and the highest frequency are less sure than the rest.", "The optical frequencies at Γ are without the shift of the longitudinal modes.", "On a superlattice under 10 Å across the displacements may be off by 5% or more, since it has few of the long waves on which they rest.", "The sums over the modes are given whether or not the crystal survives to each temperature, and leave out anharmonicity, thermal expansion and the spins' part.", "An instability between the calculated wavevectors could be missed, as could a weak one to a uniform strain.", "The Debye temperature is that of a Debye spectrum with the same mean frequency, and can lie far from the usual one, which rests on the sound waves.", "The dispersion's lines are in the reciprocal axes of the conventional cell, and run from Γ up to the wave that doubles the primitive cell. A point with * is interpolated, which is least sure for the lowest branches, and can make a real mode imaginary. At ζ = 0 the longitudinal modes have their shift for that direction. On a superlattice under 10 Å across, a low mode with * can be off by half or more, as one was in our test of HfVGe.", "Wavevectors q are in the reciprocal axes of the conventional cell.", "The remaining notes are on the crystal's structure and ground state.", "In our tests on oxides, the gap in r²SCAN with a U missed measured ones by 0.5 eV on average, and was about as often too wide as too narrow.", "r²SCAN+U can choose the wrong magnetic order, or give one to a crystal that really has none."], "values": {"has_imaginary_modes": false, "highest_frequency_cm-1": 1050, "optical_frequencies_at_gamma_cm-1": [56, 124, 127, 135, 141, 166, 173, 181, 182, 184, 184, 192, 202, 208, 211, 220, 228, 228, 253, 257, 261, 264, 274, 282, 282, 283, 284, 294, 295, 296, 299, 308, 313, 327, 328, 351, 352, 372, 382, 387, 387, 394, 398, 412, 417, 418, 425, 438, 450, 459, 463, 491, 495, 508, 510, 512, 513, 515, 548, 574, 579, 584, 592, 599, 606, 821, 829, 830, 832, 848, 850, 853, 854, 865, 887, 895, 951, 967, 974, 977, 982], "highest_longitudinal_frequency_at_gamma_cm-1": 1050, "frequencies_at_zone_boundary_cm-1": {"q = (1/2, 0, 0)": [39, 39, 67, 67, 109, 109, 131, 131, 169, 169, 182, 182, 183, 183, 194, 194, 205, 205, 238, 238, 245, 245, 263, 263, 274, 274, 279, 279, 281, 281, 298, 298, 312, 312, 319, 319, 321, 321, 366, 366, 368, 368, 384, 384, 404, 404, 413, 413, 418, 418, 458, 458, 461, 461, 497, 497, 510, 510, 514, 514, 547, 547, 577, 577, 588, 588, 603, 603, 825, 825, 834, 834, 851, 851, 852, 852, 891, 891, 952, 952, 969, 969, 984, 984], "q = (0, 1/2, 0)": [109, 109, 115, 115, 139, 139, 152, 152, 173, 173, 174, 174, 198, 198, 215, 215, 222, 222, 233, 233, 240, 240, 245, 245, 257, 257, 264, 264, 275, 275, 298, 298, 324, 324, 324, 324, 346, 346, 352, 352, 362, 362, 372, 372, 417, 417, 419, 419, 431, 431, 442, 442, 458, 458, 472, 472, 502, 502, 513, 513, 570, 570, 574, 574, 594, 594, 595, 595, 826, 826, 833, 833, 841, 841, 842, 842, 941, 941, 946, 946, 971, 971, 976, 976], "q = (1/2, 1/2, 0)": [116, 116, 116, 116, 134, 134, 134, 134, 182, 182, 182, 182, 209, 209, 209, 209, 224, 224, 224, 224, 236, 236, 236, 236, 266, 266, 266, 266, 286, 286, 286, 286, 325, 325, 325, 325, 350, 350, 350, 350, 364, 364, 364, 364, 418, 418, 418, 418, 438, 438, 438, 438, 466, 466, 466, 466, 506, 506, 506, 506, 572, 572, 572, 572, 595, 595, 595, 595, 830, 830, 830, 830, 841, 841, 841, 841, 943, 943, 943, 943, 973, 973, 973, 973], "q = (0, 0, 1/2)": [126, 126, 136, 136, 136, 136, 145, 145, 156, 156, 158, 158, 192, 192, 195, 195, 222, 222, 224, 224, 240, 240, 241, 241, 245, 245, 264, 264, 272, 272, 297, 297, 307, 307, 325, 325, 332, 332, 334, 334, 340, 340, 353, 353, 413, 413, 428, 428, 457, 457, 466, 466, 466, 466, 476, 476, 504, 504, 519, 519, 537, 537, 564, 564, 574, 574, 620, 620, 828, 828, 839, 839, 861, 861, 863, 863, 872, 872, 876, 876, 998, 998, 1035, 1035], "q = (1/2, 0, 1/2)": [128, 128, 129, 129, 133, 133, 148, 148, 156, 156, 174, 174, 185, 185, 191, 191, 221, 221, 230, 230, 234, 234, 241, 241, 250, 250, 266, 266, 267, 267, 298, 298, 310, 310, 324, 324, 327, 327, 339, 339, 341, 341, 350, 350, 414, 414, 429, 429, 458, 458, 465, 465, 472, 472, 476, 476, 500, 500, 519, 519, 535, 535, 564, 564, 576, 576, 619, 619, 834, 834, 835, 835, 863, 863, 865, 865, 870, 870, 872, 872, 999, 999, 1034, 1034], "q = (1/2, 1/2, 1/2)": [136, 136, 136, 136, 159, 159, 159, 159, 193, 193, 193, 193, 205, 205, 205, 205, 225, 225, 225, 225, 236, 236, 236, 236, 259, 259, 259, 259, 269, 269, 269, 269, 317, 317, 317, 317, 336, 336, 336, 336, 352, 352, 352, 352, 416, 416, 416, 416, 462, 462, 462, 462, 481, 481, 481, 481, 511, 511, 511, 511, 539, 539, 539, 539, 591, 591, 591, 591, 835, 835, 835, 835, 850, 850, 850, 850, 906, 906, 906, 906, 1007, 1007, 1007, 1007], "q = (0, 1/2, 1/2)": [143, 143, 144, 144, 153, 153, 166, 166, 171, 171, 184, 184, 207, 207, 217, 217, 218, 218, 227, 227, 242, 242, 244, 244, 246, 246, 261, 261, 270, 270, 271, 271, 314, 314, 322, 322, 333, 333, 335, 335, 349, 349, 355, 355, 416, 416, 417, 417, 461, 461, 466, 466, 470, 470, 488, 488, 510, 510, 513, 513, 537, 537, 540, 540, 587, 587, 594, 594, 828, 828, 839, 839, 847, 847, 857, 857, 904, 904, 908, 908, 1004, 1004, 1010, 1010]}, "dispersion_cm-1": {"(ζ, 0, 0)": {"ζ = 0": [0, 0, 0, 56, 124, 127, 135, 141, 166, 173, 181, 182, 184, 184, 192, 202, 208, 211, 220, 228, 228, 253, 261, 264, 274, 282, 282, 283, 284, 294, 295, 296, 299, 308, 313, 325, 327, 328, 351, 352, 375, 382, 387, 387, 394, 398, 412, 417, 418, 425, 450, 459, 461, 463, 491, 505, 508, 512, 513, 515, 542, 548, 574, 579, 584, 592, 600, 606, 821, 830, 832, 836, 848, 850, 853, 854, 887, 895, 947, 951, 967, 974, 977, 986], "ζ = 1/4*": [20, 34, 52, 55, 100, 126, 137, 155, 159, 168, 176, 176, 183, 190, 191, 198, 207, 211, 229, 232, 235, 252, 261, 267, 272, 279, 281, 281, 282, 285, 297, 299, 304, 312, 314, 323, 325, 325, 356, 358, 374, 377, 383, 386, 400, 403, 409, 417, 417, 423, 453, 460, 461, 462, 493, 502, 509, 511, 513, 515, 544, 548, 575, 578, 585, 591, 601, 605, 822, 828, 833, 835, 849, 850, 852, 853, 888, 894, 949, 952, 968, 972, 980, 985], "ζ = 1/2": [39, 39, 67, 67, 109, 109, 131, 131, 169, 169, 182, 182, 183, 183, 194, 194, 205, 205, 238, 238, 245, 245, 263, 263, 274, 274, 279, 279, 281, 281, 298, 298, 312, 312, 319, 319, 321, 321, 366, 366, 368, 368, 384, 384, 404, 404, 413, 413, 418, 418, 458, 458, 461, 461, 497, 497, 510, 510, 514, 514, 547, 547, 577, 577, 588, 588, 603, 603, 825, 825, 834, 834, 851, 851, 852, 852, 891, 891, 952, 952, 969, 969, 984, 984]}, "(0, ζ, 0)": {"ζ = 0": [0, 0, 0, 56, 124, 127, 135, 141, 166, 173, 182, 183, 184, 184, 192, 202, 208, 211, 228, 228, 232, 253, 257, 261, 264, 276, 282, 282, 284, 293, 294, 295, 296, 299, 308, 313, 327, 328, 351, 352, 372, 382, 387, 389, 394, 398, 412, 418, 425, 438, 449, 450, 459, 476, 491, 495, 510, 512, 513, 515, 548, 555, 574, 579, 584, 592, 599, 606, 821, 829, 830, 832, 848, 853, 854, 865, 887, 895, 951, 960, 967, 974, 977, 982], "ζ = 1/4*": [50, 57, 110, 118, 130, 137, 141, 152, 158, 165, 167, 184, 190, 199, 204, 207, 218, 220, 227, 232, 234, 240, 240, 251, 263, 270, 276, 277, 278, 285, 290, 306, 307, 308, 318, 326, 333, 338, 347, 364, 367, 371, 376, 377, 409, 410, 412, 423, 428, 438, 438, 449, 453, 470, 480, 488, 499, 510, 513, 514, 560, 562, 574, 579, 587, 592, 597, 603, 822, 828, 828, 832, 845, 848, 849, 849, 910, 919, 951, 957, 970, 972, 975, 980], "ζ = 1/2": [109, 109, 115, 115, 139, 139, 152, 152, 173, 173, 174, 174, 198, 198, 215, 215, 222, 222, 233, 233, 240, 240, 245, 245, 257, 257, 264, 264, 275, 275, 298, 298, 324, 324, 324, 324, 346, 346, 352, 352, 362, 362, 372, 372, 417, 417, 419, 419, 431, 431, 442, 442, 458, 458, 472, 472, 502, 502, 513, 513, 570, 570, 574, 574, 594, 594, 595, 595, 826, 826, 833, 833, 841, 841, 842, 842, 941, 941, 946, 946, 971, 971, 976, 976]}, "(0, 0, ζ)": {"ζ = 0": [0, 0, 0, 56, 124, 127, 135, 141, 166, 173, 181, 182, 184, 187, 193, 202, 208, 218, 220, 228, 228, 253, 257, 261, 264, 274, 282, 282, 283, 284, 294, 295, 296, 299, 308, 313, 327, 328, 352, 356, 372, 387, 387, 394, 398, 412, 417, 418, 425, 433, 438, 457, 459, 463, 495, 506, 508, 510, 512, 513, 534, 548, 574, 579, 592, 599, 606, 622, 821, 829, 830, 832, 848, 850, 853, 854, 865, 887, 895, 953, 967, 977, 982, 1050], "ζ = 1/4*": [73, 75, 96, 119, 130, 138, 139, 150, 165, 168, 174, 179, 189, 191, 202, 207, 214, 221, 223, 229, 231, 235, 248, 250, 254, 255, 263, 268, 271, 276, 283, 298, 300, 305, 315, 323, 324, 326, 341, 344, 346, 363, 382, 394, 401, 412, 426, 429, 443, 446, 458, 462, 466, 469, 477, 495, 499, 500, 511, 513, 533, 553, 570, 573, 585, 586, 606, 624, 824, 829, 834, 835, 853, 856, 858, 859, 865, 879, 888, 916, 986, 987, 1008, 1047], "ζ = 1/2": [126, 126, 136, 136, 136, 136, 145, 145, 156, 156, 158, 158, 192, 192, 195, 195, 222, 222, 224, 224, 240, 240, 241, 241, 245, 245, 264, 264, 272, 272, 297, 297, 307, 307, 325, 325, 332, 332, 334, 334, 340, 340, 353, 353, 413, 413, 428, 428, 457, 457, 466, 466, 466, 466, 476, 476, 504, 504, 519, 519, 537, 537, 564, 564, 574, 574, 620, 620, 828, 828, 839, 839, 861, 861, 863, 863, 872, 872, 876, 876, 998, 998, 1035, 1035]}}, "density_of_states": {"bin_width_cm-1": 100, "percent_of_modes": [1, 15, 22, 14, 15, 12, 1, 0, 11, 6, 2]}, "mean_frequency_cm-1": 440, "mean_frequency_by_element_cm-1": {"Mg": 327, "Fe": 199, "Si": 587, "O": 492}, "debye_temperature_of_the_mean_frequency_K": 845, "widest_gap_cm-1": 196, "branch_groups": [{"branches": 60, "range_cm-1": [0, 519], "kinetic_energy_percent": {"O": 52, "Fe": 20, "Mg": 19}}, {"branches": 8, "range_cm-1": [532, 625], "kinetic_energy_percent": {"O": 77, "Si": 14}}, {"branches": 12, "range_cm-1": [821, 960], "kinetic_energy_percent": {"O": 71, "Si": 28}}, {"branches": 4, "range_cm-1": [967, 1050], "kinetic_energy_percent": {"O": 54, "Si": 45}}], "zero_point_energy_meV_per_atom": 81.9, "vibrational_free_energy_meV_per_atom": {"50 K": 82, "100 K": 81, "200 K": 75, "298 K": 62, "600 K": -10, "1000 K": -158}, "vibrational_entropy_J_per_K_mol_atoms": {"50 K": 0.5, "100 K": 2.8, "200 K": 9.3, "298 K": 15.4, "600 K": 29.5, "1000 K": 41.3}, "isochoric_heat_capacity_J_per_K_mol_atoms": {"50 K": 1.4, "100 K": 5.9, "200 K": 13.1, "298 K": 17.3, "600 K": 22.3, "1000 K": 23.9}, "isochoric_specific_heat_at_298_K_J_per_g_K": 0.703, "mean_on_site_force_constant_N_per_m": {"Mg": 176, "Fe": 153, "Si": 734, "O": 285}, "rms_displacement_along_one_axis_at_298_K_Å": {"Mg": 0.076, "Fe": 0.073, "Si": 0.063, "O": 0.076}, "rms_displacement_along_one_axis_at_0_K_Å": {"Mg": 0.05, "Fe": 0.042, "Si": 0.04, "O": 0.054}, "rms_displacement_by_axis_at_298_K_Å": {"Mg": {"a": 0.087, "b": 0.07, "c": 0.069}, "Fe": {"a": 0.069, "b": 0.072, "c": 0.076}, "Si": {"a": 0.067, "b": 0.065, "c": 0.055}, "O": {"a": 0.081, "b": 0.077, "c": 0.071}}}, "measured": ["Measured: Debye temperature 800 K (α (olivine), 350 to 700 K, calorimetric, mean from high-temperature heat capacity, 350-700 K, DSC)."], "structure": {"cell": {"a": 10.376, "b": 6.074, "c": 4.76}, "sites": [["Mg", "4a", 0, 0, 0], ["Fe", "4c", 0.2212, 0.25, 0.4816], ["Si", "4c", 0.4071, 0.25, 0.9251], ["O", "4c", 0.0501, 0.25, 0.7288], ["O", "4c", 0.4138, 0.25, 0.2637], ["O", "8d", 0.1613, 0.5345, 0.2798]], "relaxed_in": "r²SCAN+U (U = 2.5 eV on Fe)", "starting_structure": "a calculated one from the Materials Project"}, "ground_state": {"method": "r²SCAN+U", "program": "dft", "energy_above_hull_meV_per_atom": 0, "magnetic_order": "antiferromagnetic"}, "notes_on_the_results": {"notes": ["The zone's boundary is listed only where a wave doubles the cell. The softest mode there has 42% of its kinetic energy on O, 25% on Fe, 18% on Si and 15% on Mg, and moves the atoms mostly along b.", "The forces are those of its calculated antiferromagnetic order at 0 K."]}, "run_times": {"this_property": ["r²SCAN+U single point, 115 runs (spin-polarised): from 26 s (28 atoms, 64 k-points) to 2.5 min (56 atoms, 32 k-points) on 16 vCPUs, summing to 2.4 h.", "PBEsol+U single point, 3 runs (28 atoms, spin-polarised): from 36 s (36 k-points) to 6.1 min (120 k-points) on 4 vCPUs, summing to 7.7 min.", "PBEsol+U search for the lowest filling of the orbitals (28 atoms, 8 k-points, spin-polarised, light settings): 33 s on 4 vCPUs (Intel Xeon 6975P-C).", "PBEsol+U relaxation (28 atoms, 36 k-points, spin-polarised, 5 steps): 48 s on 4 vCPUs (Intel Xeon 6975P-C).", "PBEsol+U single point with band energies (28 atoms, 120 k-points, bands at 72 k-points, spin-polarised): 5 s on one H100 GPU.", "PBEsol+U single point with band energies (28 atoms, 120 k-points, bands at 15 k-points, spin-polarised): 1.9 min on 4 vCPUs (Intel Xeon Platinum 8488C).", "PBEsol+U DFPT permittivity and Born charges with their ground state (28 atoms, 48 k-points, 192-point k-mesh for the field's response in a reduced basis, spin-polarised): 4.3 min on 16 vCPUs (AMD EPYC).", "phonopy, phonon spectrum and thermal properties from given force constants (28 atoms): 7 s on 4 vCPUs (AMD EPYC).", "phonopy, phonon density of states from given force constants (28 atoms): 4 s on 4 vCPUs (AMD EPYC).", "phonopy, phonon dispersion from given force constants (28 atoms): 2 s on 4 vCPUs (AMD EPYC).", "Together these used 41 vCPU-hours and 5 s of an H100."]}}